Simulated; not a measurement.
{"formula": "CsLuZnS3", "space_group": "Cmcm", "property": "band gap", "method": {"name": "HSE06, without phonons or spin–orbit coupling, but for the values that name the coupling", "program": "dft", "known_error": "In our tests on 150 semiconductors to which it gave 1 to 4 eV, HSE06 missed the measured gap by 0.3 eV on average, and was up to about 1 eV too narrow in ionic ones."}, "notes": ["Coordinates of k are in the reciprocal axes of the conventional cell."], "structure": {"cell": {"a": 3.92, "b": 15.288, "c": 10.329}, "sites": [["Cs", "4c", 0, 0.2608, 0.25], ["Lu", "4a", 0, 0, 0], ["Zn", "4c", 0, 0.5414, 0.25], ["S", "4c", 0, 0.9499, 0.25], ["S", "8f", 0, 0.3856, 0.556]], "relaxed_in": "r²SCAN+rVV10", "starting_structure": "a calculated one, made by putting other elements into a structure from the Materials Project or the Crystallography Open Database and relaxing it with the learned potential PET-OMat"}, "values": {"band_gap_eV": 3.67, "gap_type": "indirect", "valence_top_at": "Γ", "conduction_bottom_at": "zone-boundary point k = (0, 1, 0)", "least_direct_gap_eV": 3.74, "least_direct_gap_at": "zone-boundary point k = (0, 1, 0)", "band_gap_with_spin_orbit_eV": 3.65}, "ground_state": {"method": "r²SCAN+rVV10", "program": "dft", "energy_above_hull_meV_per_atom": 0, "band_gap_eV": 3.02, "magnetic_order": "none"}, "notes_on_the_results": {"notes": ["The gap with spin–orbit coupling is HSE06's, less the 0.02 eV that the coupling takes from the gap in r²SCAN on this structure."]}, "run_times": {"this_property": ["HSE06 single point with band energies (12 atoms, 20 k-points, bands at 5 k-points): 21 s on 16 vCPUs (AMD EPYC).", "r²SCAN single point, 2 runs (12 atoms): 8 s (48 k-points) and 15 s (120 k-points) on 4 vCPUs (AMD EPYC).", "r²SCAN single point with band energies (12 atoms, 48 k-points, bands at 66 k-points): 9 s on 16 vCPUs (AMD EPYC).", "r²SCAN single point with band energies (12 atoms, 48 k-points, bands at 18 k-points): 14 s on 4 vCPUs (AMD EPYC).", "r²SCAN+SOC single point with band energies (12 atoms, 48 k-points, with a search for the band edges over many further k-points): 18 s on 16 vCPUs (AMD EPYC).", "Together these used 15 vCPU-minutes.", "Of these, the runs added for a study of the band edges with spin–orbit coupling (methods run: r²SCAN, r²SCAN+SOC) used 9.7 vCPU-minutes.", "A calculation may also rest on runs that weren't added for it."]}}